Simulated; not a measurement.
{"formula": "Nd4Cu2O7", "space_group": "C2/m", "property": "elastic stiffness", "method": {"name": "r²SCAN, from the stresses under strains of about 1% with the atoms relaxed, at 0 K", "program": "our DFT code", "known_error": "In our tests of r²SCAN on semiconductors and insulators without moments, the bulk modulus was typically 6% from the measured one (167 crystals), and the shear modulus 4%, mostly too high (57)."}, "notes": ["The constants are the independent ones, in Voigt's notation, with x along a and y in the plane of a and b.", "The first three moduli are a polycrystal's, as Hill's means of Reuss's and Voigt's bounds, and they give the sound speeds and the Debye temperature. The hydrostatic bulk modulus is a single crystal's, in the limit of zero pressure. The minimum conductivity is Cahill's estimate of what vibrations alone would carry in the same solid fully disordered, at high temperature, and isn't the crystal's.", "An elastically stable crystal can still have unstable vibrations.", "With 4f held in the core, any softening from those electrons' order or their response to a strain is left out. In our tests on 19 such crystals of trivalent lanthanides, eight of them elements, the bulk modulus was typically 4% from the measured one.", "The remaining notes are on the crystal's structure and ground state.", "Nd is calculated as trivalent, with its 4f electrons held in the core, so their moment and levels are left out. Its PAW file is pslibrary's, regenerated with an added f projector that was set by agreement with VASP.", "r²SCAN binds monovalent Cu in oxides too weakly against divalent Cu and the metal, by about 0.1 eV for each Cu atom in our test against measurement. So it makes Cu₂O unstable against CuO and Cu, though the real one is stable.", "r²SCAN puts Cu's and Ag's filled d levels too high, so such a compound's gap is typically 0.8 to 1.5 eV too narrow, and can close."], "values": {"bulk_modulus_GPa": 126, "shear_modulus_GPa": 50.2, "young_modulus_GPa": 133, "poisson_ratio": 0.32, "elastically_stable": true, "elastic_constants_GPa": {"C11": 189, "C12": 69.5, "C13": 87.6, "C22": 234, "C23": 110, "C33": 196, "C44": 72.6, "C55": 45.2, "C66": 37.9, "C15": 9.2, "C25": -18.5, "C35": -30.0, "C46": -12.8}, "density_g_per_cm3": 7.04, "hydrostatic_bulk_modulus_GPa": 123, "bulk_modulus_bounds_GPa": [123, 128], "shear_modulus_bounds_GPa": [45.8, 54.6], "universal_anisotropy_index": 0.99, "bulk_over_shear_modulus": 2.51, "young_moduli_along_x_y_z_GPa": [135, 168, 110], "linear_compressibilities_along_x_y_z_per_TPa": [3.06, 2.21, 2.82], "longitudinal_sound_speed_km_per_s": 5.23, "transverse_sound_speed_km_per_s": 2.67, "mean_sound_speed_km_per_s": 2.99, "debye_temperature_K": 363, "minimum_lattice_thermal_conductivity_W_per_m_K": 0.98}, "structure": {"cell": {"a": 12.765, "b": 3.772, "c": 8.484, "beta": 109.48}, "sites": [["Nd", "4i", 0.3421, 0, 0.6812], ["Nd", "4i", 0.3573, 0, 0.1667], ["Cu", "2a", 0, 0, 0], ["Cu", "2c", 0, 0, 0.5], ["O", "2b", 0, 0.5, 0], ["O", "4i", 0.0093, 0, 0.292], ["O", "4i", 0.2534, 0, 0.8805], ["O", "4i", 0.2747, 0, 0.3846]], "relaxed_in": "r²SCAN", "starting_structure": "a calculated one from the Materials Project"}, "ground_state": {"method": "r²SCAN", "program": "our DFT code", "energy_above_hull_meV_per_atom": 38, "magnetic_order_without_4f_moments": "none"}, "run_times": {"this_property": ["Our DFT code, r²SCAN relaxation in a fixed cell for the elastic constants, 9 runs (13 atoms, 108 k-points): from 6 s (3 steps) to 34 s (4 steps) on 16 vCPUs, summing to 2.5 min."]}}